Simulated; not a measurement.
{"material": "amorphous SiO₂/largely crystalline HfO₂ with an oxide layer of Sr, at 3.6×10¹⁴ cations/cm²", "family": "thinner and thicker dipole layers between amorphous silica and largely crystalline hafnia", "design": {"dopant": "Sr", "codopant": null, "share": 50, "cations": 4}, "added_cations_1e14_per_cm2": {"Sr": 3.63}, "method": "Learned potentials made this structure. NEP89 quenched the two films, and PET-MAD relaxed them, and then, with every mass set to 25 u, melted the middle of the stack at 5000 K, held it at 3200 K for 4.5 ps, cooled it to 1400 K in 9 ps and then to 100 K, and relaxed it. r²SCAN at 500 eV (PAW, Γ point, dipole correction) then relaxed it for up to 12 steps, towards 0.12 eV/Å. Atoms tagged 0 stayed where the potentials put them, and those tagged 2 moved as one body. The undoped stacks' and crystalline oxides' values were calculated beforehand in the DFT code, with the same PAW files. A threshold shift is the vacuum step of a blank, which is the same stack with a layer of HfO₂, less this stack's. The blank's layer has as many cations as this one. What HSE06 adds to the blank is taken from a blank with eight. No cell was tested for whether bonds still join the silica to the hafnia.", "check_against_measurements": "At this dose the method failed its check. With La, Al and Y, mean shifts from the blank were 0.165 V off, where predicting no shift gives 0.166, though the three came out in the measured order. From the stack with no layer, which wasn't the check's zero, they were 0.05 V off. The measured values were interpolated or scaled from other doses, and the other elements and quantities are unchecked at this one. Measured with Sr alone, in other stacks: the most negative of five caps of unknown dose (Kirsch et al., Applied Physics Letters, 2008), whose shifts were 0.25 to 0.6 V in size (Sivasubramani et al., VLSI Symposium 2007).", "limits": "There is no silicon channel, gate metal or fixed charge, and the layer was put at the interface by hand. The potentials have no explicit long-range electrostatics. PET-MAD's energies favour large dipoles more than r²SCAN's do, so it probably exaggerates differences between layers. The slab's free faces can set its gap. The melt's height is fixed by an assumed volume for each oxide, which the added thickness mostly repeats.", "note": "This is one small glass. Its step scatters from glass to glass by 0.6 to 1.2 V, depending on the layer, so only the mean of many is a prediction. A state's shares are as the DFT code divides it among the atoms, and another division would give other shares.", "zero_of_the_shifts": "The blank only adds HfO₂ to HfO₂, which should shift nothing, yet its vacuum step lies 0.21 ± 0.05 V from that of the stack with no layer, for an unknown cause. So the zero of these shifts is unsure by about that much, and those from the blank were mostly more negative than the measured ones.", "threshold_shift_of_all_cells_V": {"mean": -0.639, "standard_error": 0.076, "cells": 128, "mean_from_the_stack_with_no_layer": -0.425}, "r2SCAN": {"vacuum_step_hafnia_less_silica_eV": -0.469, "slab_gap_eV": 4.346, "highest_filled_state_shares": {"O": 0.94, "Si": 0.0, "Hf": 0.06, "Sr": 0.01}, "lowest_empty_state_shares": {"O": 0.39, "Si": 0.0, "Hf": 0.61, "Sr": 0.0}, "threshold_shift_V": -0.19, "largest_force_left_eV_per_angstrom": 0.158, "dopants": {"Sr": {"effective_coordination_number": 5.18, "oxygen_bond_angstrom": 2.558, "share_of_its_oxygens_on_Si": 0.56, "share_of_its_oxygens_on_Hf": 0.72}}, "Si_O_Si_bridges": 42, "oxygens_on_one_Si": 12, "O_O_bonds": 0}, "structure_from_the_learned_potentials": {"cell_angstrom": [10.5, 10.5, 28.0], "elements": "O O Si O O Si O O O O Si Si O Si O O Si Si Si O Si O O O Si Si O O O O Si Si O O O O Si O O O O O Si O Si Si O Si O O O O Si O O O O O O O O Si O Si Si Si O O Si O O O O O Hf O O O O O O Hf Hf Hf Hf O Hf Hf O O O O O O O Hf O Hf O O O O O O Hf O Hf Hf O O Hf O Hf O O O O O Hf Hf Hf O O Hf O O O Hf O O O Hf Hf O O Hf O O O O Hf Hf O O Sr Sr O Sr O O O Sr", "tags": "10011100110111100111001010010100011010000001010000110001011001111111010121122121211112211111222221211221122211222122111111112222111221221211222211111111", "positions_angstrom": [[1.451, 7.912, 13.495], [4.109, 6.675, 7.518], [1.584, 4.051, 8.042], [0.787, 6.452, 11.541], [7.329, 4.754, 11.19], [1.008, 4.93, 11.071], [2.352, 7.379, 5.765], [8.678, 5.124, 7.659], [3.118, 2.196, 10.168], [8.712, 3.189, 9.67], [1.629, 8.667, 6.486], [2.872, 7.556, 14.241], [9.752, 8.724, 12.691], [2.142, 8.716, 9.684], [5.169, 9.006, 11.358], [1.655, 8.47, 8.112], [7.398, 9.168, 8.575], [4.364, 7.638, 11.467], [6.177, 10.206, 11.106], [2.208, 4.199, 11.921], [3.836, 0.393, 6.343], [2.869, 3.189, 7.574], [3.872, 7.452, 12.975], [0.127, 3.354, 7.877], [6.24, 7.668, 15.807], [7.943, 5.652, 6.295], [7.91, 9.407, 5.475], [0.896, 8.816, 10.74], [6.96, 10.434, 7.654], [3.193, 7.609, 10.308], [5.672, 6.67, 7.938], [6.789, 10.482, 6.034], [5.194, 10.15, 5.793], [2.848, 10.142, 9.909], [4.46, 0.729, 14.438], [5.534, 3.272, 6.7], [0.523, 7.961, 12.127], [0.074, 8.82, 5.998], [6.182, 8.06, 8.634], [6.534, 6.389, 6.607], [7.602, 4.289, 5.422], [2.514, 9.981, 6.091], [3.943, 3.288, 6.344], [5.307, 0.776, 10.24], [9.007, 8.393, 6.2], [3.089, 1.577, 14.109], [3.984, 0.674, 7.949], [2.973, 6.073, 6.512], [8.116, 2.613, 7.325], [3.692, 1.853, 5.59], [8.399, 2.543, 12.252], [1.52, 4.602, 9.581], [9.042, 3.619, 8.173], [3.614, 4.779, 5.69], [7.008, 1.477, 5.389], [5.438, 6.478, 11.226], [8.846, 6.849, 5.648], [2.796, 6.176, 15.098], [10.076, 4.33, 11.488], [8.65, 8.45, 7.799], [5.913, 5.393, 8.906], [3.83, 0.858, 9.549], [6.839, 0.183, 12.482], [8.6, 3.684, 11.211], [3.442, 3.192, 11.434], [5.876, 5.11, 10.526], [3.079, 8.776, 15.27], [4.778, 4.001, 10.963], [7.038, 2.917, 6.159], [7.498, 9.75, 10.113], [1.665, 5.462, 7.264], [3.697, 2.358, 12.764], [0.457, 5.963, 22.604], [7.633, 4.063, 16.842], [0.784, 4.047, 18.599], [8.097, 7.704, 20.596], [5.377, 0.709, 20.791], [9.861, 2.517, 18.99], [8.142, 2.452, 22.55], [6.914, 9.48, 18.882], [0.452, 2.463, 22.61], [6.33, 0.357, 14.576], [0.728, 7.811, 18.451], [8.99, 5.844, 16.862], [3.94, 5.978, 16.927], [0.45, 9.466, 22.611], [6.85, 4.204, 22.177], [6.537, 7.584, 18.763], [4.142, 0.732, 17.134], [2.503, 4.604, 17.535], [2.901, 2.722, 15.288], [7.586, 5.84, 18.647], [8.098, 4.202, 20.592], [8.142, 9.449, 22.556], [5.377, 4.209, 20.787], [1.599, 7.714, 22.182], [0.127, 0.711, 20.793], [0.3, 0.731, 18.453], [2.847, 7.72, 20.595], [4.337, 9.539, 19.022], [10.34, 7.46, 16.77], [8.097, 0.701, 20.598], [5.377, 7.712, 20.789], [1.768, 2.19, 18.227], [3.484, 2.693, 17.276], [0.125, 7.714, 20.795], [4.262, 2.46, 21.076], [6.848, 7.704, 22.18], [1.708, 0.805, 13.915], [5.59, 6.259, 15.351], [1.597, 0.714, 22.185], [8.147, 5.948, 22.55], [9.513, 2.458, 21.079], [4.629, 2.514, 18.992], [5.701, 2.457, 22.604], [2.893, 9.465, 22.555], [4.977, 4.138, 16.956], [1.518, 9.8, 17.533], [6.356, 4.18, 18.514], [3.424, 9.306, 17.235], [8.113, 2.038, 16.766], [2.626, 7.403, 17.784], [5.13, 7.987, 17.04], [5.784, 0.575, 18.518], [2.848, 4.212, 20.591], [2.898, 5.964, 22.546], [2.895, 2.467, 22.553], [9.515, 5.958, 21.078], [10.036, 9.414, 19.036], [7.504, 2.017, 14.838], [7.525, 7.473, 16.787], [9.511, 9.461, 21.082], [6.846, 0.704, 22.182], [6.433, 8.857, 14.761], [5.704, 5.958, 22.601], [4.265, 5.961, 21.073], [10.427, 5.958, 18.953], [0.127, 4.209, 20.793], [4.976, 5.99, 18.831], [7.069, 2.234, 18.521], [1.602, 4.211, 22.18], [4.26, 9.461, 21.08], [5.7, 9.457, 22.608], [2.848, 0.718, 20.598], [7.032, 4.4, 14.355], [9.259, 0.356, 11.754], [9.774, 0.893, 16.765], [0.418, 9.572, 15.169], [9.038, 5.516, 14.961], [6.719, 0.512, 16.642], [10.348, 4.234, 16.916], [0.979, 4.512, 14.818]]}, "structure_after_r2SCAN": {"cell_angstrom": [10.5, 10.5, 28.0], "elements": "O O Si O O Si O O O O Si Si O Si O O Si Si Si O Si O O O Si Si O O O O Si Si O O O O Si O O O O O Si O Si Si O Si O O O O Si O O O O O O O O Si O Si Si Si O O Si O O O O O Hf O O O O O O Hf Hf Hf Hf O Hf Hf O O O O O O O Hf O Hf O O O O O O Hf O Hf Hf O O Hf O Hf O O O O O Hf Hf Hf O O Hf O O O Hf O O O Hf Hf O O Hf O O O O Hf Hf O O Sr Sr O Sr O O O Sr", "tags": "10011100110111100111001010010100011010000001010000110001011001111111010121122121211112211111222221211221122211222122111111112222111221221211222211111111", "positions_angstrom": [[1.347, 7.297, 13.299], [4.109, 6.675, 7.518], [1.584, 4.051, 8.042], [0.445, 6.302, 11.203], [7.461, 4.851, 11.125], [0.995, 4.8, 11.047], [2.352, 7.379, 5.765], [8.678, 5.124, 7.659], [3.247, 2.257, 10.111], [8.747, 3.216, 9.672], [1.629, 8.667, 6.486], [2.807, 7.056, 14.003], [9.782, 8.588, 12.684], [2.188, 8.711, 9.665], [5.105, 9.046, 11.449], [1.655, 8.47, 8.112], [7.398, 9.168, 8.575], [4.42, 7.611, 11.37], [6.227, 10.134, 11.075], [2.287, 4.235, 11.902], [3.836, 0.393, 6.343], [2.869, 3.189, 7.574], [3.83, 7.14, 12.775], [0.127, 3.354, 7.877], [6.215, 7.015, 15.476], [7.943, 5.652, 6.295], [7.91, 9.407, 5.475], [0.985, 8.689, 10.746], [6.96, 10.434, 7.654], [3.296, 7.606, 10.172], [5.672, 6.67, 7.938], [6.789, 10.482, 6.034], [5.194, 10.15, 5.793], [2.835, 10.17, 9.913], [4.458, 0.354, 14.099], [5.534, 3.272, 6.7], [0.439, 7.755, 11.981], [0.074, 8.82, 5.998], [6.182, 8.06, 8.634], [6.534, 6.389, 6.607], [7.602, 4.289, 5.422], [2.514, 9.981, 6.091], [3.943, 3.288, 6.344], [5.354, 0.731, 10.231], [9.007, 8.393, 6.2], [3.06, 1.182, 13.794], [3.984, 0.674, 7.949], [2.973, 6.073, 6.512], [8.116, 2.613, 7.325], [3.692, 1.853, 5.59], [8.155, 2.588, 12.225], [1.559, 4.494, 9.586], [9.042, 3.619, 8.173], [3.614, 4.779, 5.69], [7.008, 1.477, 5.389], [5.623, 6.596, 11.111], [8.846, 6.849, 5.648], [2.813, 5.657, 14.822], [10.207, 3.97, 11.598], [8.65, 8.45, 7.799], [5.913, 5.393, 8.906], [3.872, 0.848, 9.554], [6.93, 0.03, 12.455], [8.616, 3.677, 11.208], [3.531, 3.212, 11.415], [5.975, 5.16, 10.529], [2.954, 8.289, 15.026], [4.886, 4.066, 11.073], [7.038, 2.917, 6.159], [7.504, 9.676, 10.106], [1.665, 5.462, 7.264], [3.699, 2.259, 12.682], [0.452, 5.256, 22.293], [7.621, 3.39, 16.573], [0.757, 3.349, 18.276], [8.092, 6.998, 20.284], [5.372, 0.002, 20.479], [9.811, 1.798, 18.648], [8.136, 1.746, 22.239], [6.962, 8.806, 18.505], [0.446, 1.757, 22.298], [6.3, -0.192, 14.431], [0.748, 7.108, 18.193], [8.954, 5.201, 16.584], [3.922, 5.296, 16.628], [0.445, 8.759, 22.299], [6.844, 3.497, 21.866], [6.482, 6.937, 18.456], [4.184, 0.05, 16.84], [2.462, 3.941, 17.236], [2.771, 2.134, 15.101], [7.538, 5.194, 18.343], [8.092, 3.495, 20.281], [8.136, 8.743, 22.244], [5.371, 3.502, 20.476], [1.594, 7.008, 21.87], [0.122, 0.004, 20.482], [0.352, 0.018, 18.23], [2.842, 7.014, 20.283], [4.422, 8.809, 18.728], [10.37, 6.768, 16.498], [8.092, -0.006, 20.286], [5.371, 7.005, 20.478], [1.776, 1.516, 17.998], [3.47, 2.015, 17.009], [0.119, 7.007, 20.483], [4.256, 1.753, 20.765], [6.842, 6.998, 21.869], [1.673, 0.471, 13.423], [5.596, 5.611, 14.988], [1.592, 0.007, 21.873], [8.141, 5.242, 22.239], [9.507, 1.752, 20.768], [4.637, 1.834, 18.695], [5.695, 1.75, 22.293], [2.888, 8.759, 22.244], [4.96, 3.45, 16.642], [1.555, 9.101, 17.355], [6.328, 3.508, 18.236], [3.44, 8.637, 16.982], [8.284, 1.43, 16.624], [2.632, 6.724, 17.488], [5.097, 7.288, 16.71], [5.826, -0.072, 18.248], [2.843, 3.505, 20.28], [2.893, 5.257, 22.234], [2.89, 1.76, 22.242], [9.509, 5.251, 20.767], [10.031, 8.699, 18.738], [7.907, 1.216, 14.616], [7.51, 6.811, 16.438], [9.505, 8.754, 20.77], [6.841, -0.003, 21.87], [6.323, 8.313, 14.527], [5.699, 5.251, 22.29], [4.26, 5.254, 20.762], [10.397, 5.25, 18.638], [0.121, 3.502, 20.482], [4.932, 5.299, 18.53], [7.096, 1.6, 18.314], [1.597, 3.505, 21.868], [4.255, 8.754, 20.769], [5.694, 8.75, 22.297], [2.842, 0.011, 20.287], [6.989, 3.674, 14.148], [9.39, 0.539, 12.543], [9.875, 0.166, 16.522], [0.362, 8.874, 15.048], [9.018, 4.888, 14.694], [6.768, 0.008, 16.413], [10.281, 3.489, 16.609], [0.957, 4.017, 14.553]]}, "run_times": ["melt and quench of 2 cells with the learned potential PET-MAD, 64 runs (152 atoms): 2,214 to 6,472 s each on 4 vCPUs (AMD EPYC, Intel Xeon).", "r²SCAN relaxation, 128 runs (152 atoms): 79 to 532 s each on 16 vCPUs (AMD EPYC, Intel Xeon).", "HSE06 single point, 4 runs (152 atoms): 392 to 471 s each on 16 vCPUs (AMD EPYC)."]}